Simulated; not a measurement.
{"formula": "HfRhAu2", "space_group": "Cmcm", "property": "Mössbauer parameters", "of": {"nucleus": "197Au"}, "method": {"name": "r²SCAN", "program": "dft", "known_error": "Those of linear gold(I) were 11 to 38% too small, and those of square-planar gold(III) up to 1.9 mm/s off, most of all where the measured one is near zero."}, "notes": ["Spin–orbit coupling is left out, which can move the gradients at and beside Hf and Au. In our tests it moved some heavy elements' by next to nothing, and Bi's in Bi₂Se₃ by over half.", "The line was fitted to shifts from −1.47 to +2.45 mm/s, so one outside that range may be further off."], "caution": "The crystal's structure or ground state is in some doubt; see the notes after the results.", "values": {"sites": {"Au": {"isomer_shift_mm_per_s": null, "quadrupole_splitting_mm_per_s": 1.56, "Vzz_1e21_V_per_m2": 14.7, "asymmetry": 0.15, "Vzz_axis": "at 45° to its shortest bond (to Au)"}}}, "structure": {"cell": {"a": 5.604, "b": 10.042, "c": 4.789}, "sites": [["Hf", "4c", 0, 0.1792, 0.25], ["Rh", "4c", 0, 0.6734, 0.25], ["Au", "8g", 0.25, 0.9227, 0.25]], "relaxed_in": "r²SCAN", "starting_structure": "a calculated one from the Alexandria database"}, "ground_state": {"method": "r²SCAN", "program": "dft", "energy_above_hull_meV_per_atom": 27, "magnetic_order": "none"}, "notes_on_the_results": {"notes": ["The parameters are for atoms at rest. Velocities are for the γ ray of 77.3 keV. The splitting has the sign of eQVzz, for the ground level's tabulated quadrupole moment Q of +547 mb (Stone, IAEA, INDC(NDS)-0833, 2021).", "At Au the isomer shift comes out as +2.91 mm/s.", "By Löwdin's projections in the DFT code, Au's d orbitals hold 9.58 electrons, and dxy + dx²−y² − (dxz + dyz)/2 − dz² is +0.03, with z along the axis of Vzz. These counts move charge from anions to cations, so they compare only between sites with like neighbours, and to about 0.03 electron. A positive imbalance makes Vzz more positive, but uneven p orbitals, which aren't counted, often outweigh it.", "The isomer shift is against a source in Pt, from the density at the nucleus by a straight line that is fitted to the measured shifts of 12 sites. It misses those by nearly a fifth of their range, so the shift isn't given as a value.", "The remaining notes are on the crystal's structure and ground state.", "The crystal lies 27 meV per atom above another structure of this formula, one from Alexandria in space group P4/nmm."]}, "run_times": {"this_property": ["r²SCAN single point with electric field gradients (8 atoms, 2,880 k-points): 2.2 min on 4 vCPUs (Intel Xeon).", "r²SCAN single point with electric field gradients on a coarser k-mesh as a check (8 atoms, 1,344 k-points): 2.2 min on 4 vCPUs (Intel Xeon).", "r²SCAN single point (8 atoms, 720 k-points): 68 s on 4 vCPUs (Intel Xeon).", "Together these used 22 vCPU-minutes."]}}